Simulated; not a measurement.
{"subject": "A step of wet etching: the Ge–Ge bond of Ge(GeH₃)₂(OH)–GeH₃, attacked in water by HO₂⁻, as an oxidant, with 3 further water molecules", "context": "The cluster is a free molecule that stands for one site of germanium, with no lattice to hold it. The etchant is met in the SC-1 clean. Clusters and etchants are crossed systematically, so this needn't be a workable etch, and one step's rate isn't a film's etch rate.", "cluster_smiles": "[OH][Ge:1]([GeH3])([GeH3])[GeH3:2]", "etchant_smiles": "[O-:3][OH:4]", "numbered_atoms": "1 is the centre, 2 leaves it, and 3 or an atom like it attacks, and parts from 4. Protons on N, O, S and halogens are free to move, so the names are of the starting forms.", "total_charge": -1, "method": {"search": "A learned potential (OrbMol-v2), with a correction for the solvent that we fitted to DFT, searched at random for the complexes, intermediates and saddles, with protons passing directly or by way of the other molecules. It kept only paths on which the named etchant breaks the named bond, though a water may bind the centre too, and which leave the cluster's other bonds whole. So an attack by another of the molecules, on another bond or on a capping group may be faster. Most of that search ran on a quicker network that we taught to copy the potential, which then refined the lowest. All structures are closed shells, so no path by way of radicals, or of the solid's own electrons and holes, was searched.", "structures_and_vibrations": "B3LYP-D4 in PySCF, in a C-PCM continuum of water with SMD's radii (but at least 2 Å for metals), then converged the lowest candidates, followed each saddle downhill to both its ends by relaxations in short steps, and gave the vibrations, by differences of its forces. Its basis is def2-SVP on H to F, and def2-TZVP on heavier atoms without the main groups' f functions, with diffuse functions on N, chalcogens and halogens. Every structure, vibration and energy here is from DFT or beyond. ", "energies": "Final energies are single points by PySCF, in the def2-TZVPD basis with density fitting, in SMD's continuum of water at 25 °C, with SMD18's radii for Br and I and at least 2 Å for each metal. Elements past Kr have def2's scalar-relativistic core potentials, and there is no other relativity, no spin–orbit coupling and no counterpoise correction. The second continuum is C-PCM, with 1.2 times the van der Waals radii (1.32 Å for H, and at least 2.4 Å for metals) and no surface tensions. The values in a vacuum are on the same structures. There most ions with two or more negative charges don't bind their last electrons, which only the basis holds in. CCSD(T) is a composite estimate of its basis limit in a vacuum, with ωB97M-V's solvation energy added: Hartree–Fock in quadruple zeta, MP2's correlation extrapolated from triple and quadruple zeta (both by PySCF), and Psi4's DLPNO-CCSD(T) less its local MP2 in triple zeta, with its normal cut-offs, but for a tight one on pairs and looser ones on triples. The bases are jun-cc-pV(n+d)Z for H, B to F and Al to Cl, cc-pwCVnZ for the d block, and aug-cc-pwCVnZ less its highest diffuse shell for the heavier p block, with core potentials from Cu on. The d block's outer cores and the heavier p block's d shells are correlated, and other cores are frozen. On 14 small reactions of ours, the local approximation was 0.014 eV (0.6% of their mean size) from canonical CCSD(T) on average, and at most 0.04 eV (3%), and bound every complex a little too weakly.", "charges_and_bond_orders": "Charges, Wiberg's bond orders (both in intrinsic atomic orbitals) and frontier levels are ωB97M-V's in SMD. Atoms are numbered by their lines in that point's own structure, and angles are in degrees.", "free_energies": "A free energy adds to each method's energy the zero-point and thermal terms of a rigid rotor and harmonic oscillator, with Grimme's free-rotor entropy for soft modes, at 1 mol/L. Each state is the lowest arrangement that was found for it, with no symmetry number or entropy of conformers, so values are for one bond. Changes of conformer and of hydrogen bonds, the moves of protons away from an intermediate's centre or within the reactants' and products' complexes, and a metal's uptake of water are all taken to be fast.", "barriers_and_rates": "The barrier is the largest rise in free energy along the path, from the separate reactants, their complex, or any intermediate that is reached before that rise's top. B3LYP-D4, with estimated thermal terms, judges which minima off the path are so reached. But where such a minimum seemed deep enough to raise the barrier, and its way in lay within about 30 kJ/mol of that top, ωB97M-V at 25 °C settles it for all methods. Every method's barrier is along the path that is lowest by ωB97M-V, which needn't be its own lowest. Rates are Eyring's, with no tunnelling or recrossing. The continuum is that of pure water at 25 °C at every temperature, which is a rough stand-in for a hot or concentrated bath, and its own entropy is counted in the energy. Bringing molecules together costs a gas's entropy here, so a barrier from the separate reactants probably grows too fast with temperature, by roughly 15 kJ/mol in 100 K, and these rates give no reliable activation energy."}, "known_errors": "These calculations missed their check against measurements, in every method. On 31 measured rates of molecules in water, ωB97M-V's barriers are 13 kJ/mol (17%) off on average, which is over a hundredfold in rate. It orders 49 of 53 clearly different pairs of molecules' rates rightly, but its differences are about as far off as the measured ones are large. Against 19 etch rates of Si, Ge and their compounds, each taken as one site's barrier, it's 27 kJ/mol (30%) off, and orders only 16 of 21 clear pairs rightly, so it doesn't predict selectivities. Its 22 activation energies are 30 kJ/mol (51%) too low on average. No molecule tested an oxidation, fluoride's attack on Si, or any bond of Si or Ge but Si–O, and nothing tested HfO₂, ZrO₂, a low-k film or any III–V compound but AlN. For bonds of Ge, ωB97M-V rightly makes SiGe slower than Si in TMAH, but with a barrier 40 kJ/mol (46%) too high. That of Ge in H₂O₂ is 57 (83%) too high, which wrongly makes it slower than Si there, though it really etches far faster. In our oxidations by peroxides, ωB97M-V is on average 14 kJ/mol (about 12% of the barrier) above CCSD(T) at 100 highest saddles whose O–O is over 1.7 Å, by up to 49, but on average level with it at 292 shorter ones. So a barrier with a long O–O is probably too high, and its choice between two mechanisms with unlike O–O lengths is unreliable. The products' complex is the lowest oxidised form that was found, which may lie further steps beyond the last saddle. In our own tests, three new searches in place of the one, with an earlier and less thorough way of following them up, moved 102 barriers by 4 kJ/mol (6%) on average, 13 of them by over 10, and by at most 26. Converging and vibrating the structures again in a triple-zeta basis on every atom moved 21 smaller cases' barriers by 1.2 kJ/mol (1.4%) on average, and by at most 4. The forces leave out the grid's response. Adding it, on a finer grid, moved 34 structures' free energies by 0.3 kJ/mol on average (0.4% of a typical barrier), and by at most 3.", "separate_reactants": {"about": "The zero of every level is the cluster alone at 1 mol/L, and the etchant together with its waters at 1 mol/L, each in the continuum. The etchant's waters are arranged as in a further search, for forms with fewer hydrogen bonds, whose softer vibrations lower the free energy. ", "cluster": {"centre": "Ge2", "centre's_charge": 0.46, "centre's_neighbours": [{"atoms": "Ge2–Ge5", "group": "GeH₃, which leaves", "length_ang": 2.448, "bond_order": 0.95, "charge": 0.26}, {"atoms": "Ge2–O1", "group": "OH", "length_ang": 1.853, "bond_order": 0.73, "charge": -0.89, "hydrogen_bonds_accepted": 0, "angle_from_the_leaving_atom": 108}, {"atoms": "Ge2–Ge3", "group": "GeH₃", "length_ang": 2.44, "bond_order": 0.97, "charge": 0.28, "angle_from_the_leaving_atom": 113}, {"atoms": "Ge2–Ge4", "group": "GeH₃", "length_ang": 2.448, "bond_order": 0.95, "charge": 0.26, "angle_from_the_leaving_atom": 112}], "highest_filled_eV": -8.948, "lowest_empty_eV": 0.971}, "etchant_with_its_waters": {"molecules": "HO₂⁻ + 3 H₂O", "highest_filled_eV": -8.871, "imaginary_modes_counted_as_real_per_cm": ["54i"]}}, "mechanism": "oxidation in one step", "lowest_path_found": [{"point": "the reactants' complex", "molecules": "Ge₄H₉O⁻ + H₂O₂ + 3 H₂O", "free_energy_at_25_C_kJ_per_mol": {"ωB97M-V": 21.5, "PBE0-D3(BJ)": 13.1, "r²SCAN-D4": 9.9, "LC-ωPBE-D3(BJ)": 20.4, "ωB97M-V in C-PCM": 15.7}, "energy_without_thermal_terms_by_ωB97M-V_kJ_per_mol": -47.5, "centre": "Ge2", "centre's_charge": 0.47, "centre's_neighbours": [{"atoms": "Ge2–Ge5", "group": "GeH₃, which leaves", "length_ang": 2.45, "bond_order": 0.94, "charge": 0.23}, {"atoms": "Ge2–O1", "group": "O", "length_ang": 1.792, "bond_order": 0.85, "charge": -0.93, "hydrogen_bonds_accepted": 3, "angle_from_the_leaving_atom": 109}, {"atoms": "Ge2–Ge3", "group": "GeH₃", "length_ang": 2.453, "bond_order": 0.94, "charge": 0.23, "angle_from_the_leaving_atom": 109}, {"atoms": "Ge2–Ge4", "group": "GeH₃", "length_ang": 2.453, "bond_order": 0.94, "charge": 0.22, "angle_from_the_leaving_atom": 111}], "imaginary_modes_counted_as_real_per_cm": ["11i", "5i"]}, {"point": "saddle 1", "what": "Between the two ends of its descents, Ge2–O6 forms, Ge5–O6 forms, Ge2–Ge5 breaks, O6–O7 breaks and H11 moves from O1 to O7.", "unstable_mode_per_cm": "483i", "that_mode_mostly_changes": ["O6–O7", "Ge5–O6"], "free_energy_at_25_C_kJ_per_mol": {"ωB97M-V": 93.6, "PBE0-D3(BJ)": 82.2, "r²SCAN-D4": 49.2, "LC-ωPBE-D3(BJ)": 121.4, "ωB97M-V in C-PCM": 78.9}, "energy_without_thermal_terms_by_ωB97M-V_kJ_per_mol": 23.4, "centre": "Ge2", "centre's_charge": 0.66, "centre's_neighbours": [{"atoms": "Ge2–Ge5", "group": "GeH₃(O), which leaves", "length_ang": 2.643, "bond_order": 0.62, "charge": 0.15}, {"atoms": "Ge2–O1", "group": "OH", "length_ang": 1.929, "bond_order": 0.56, "charge": -0.84, "hydrogen_bonds_accepted": 2, "angle_from_the_leaving_atom": 151}, {"atoms": "Ge2–Ge3", "group": "GeH₃", "length_ang": 2.464, "bond_order": 0.9, "charge": 0.21, "angle_from_the_leaving_atom": 96}, {"atoms": "Ge2–Ge4", "group": "GeH₃", "length_ang": 2.45, "bond_order": 0.93, "charge": 0.24, "angle_from_the_leaving_atom": 100}, {"atoms": "Ge2–O6", "group": "O(Ge)(O)", "length_ang": 1.92, "bond_order": 0.56, "charge": -0.53, "hydrogen_bonds_accepted": 1, "angle_from_the_leaving_atom": 65}], "other_changing_bonds": [{"atoms": "Ge5–O6", "length_ang": 2.522, "bond_order": 0.21}, {"atoms": "O6–O7", "length_ang": 1.662, "bond_order": 0.78}]}, {"point": "the products' complex", "molecules": "Ge₄H₉O₂⁻ + 4 H₂O", "free_energy_at_25_C_kJ_per_mol": {"ωB97M-V": -334.0, "PBE0-D3(BJ)": -323.3, "r²SCAN-D4": -336.5, "LC-ωPBE-D3(BJ)": -331.1, "ωB97M-V in C-PCM": -335.7}, "energy_without_thermal_terms_by_ωB97M-V_kJ_per_mol": -408.9, "centre": "Ge2", "centre's_charge": 0.91, "centre's_neighbours": [{"atoms": "Ge2–Ge5", "group": "GeH₃(O), which leaves", "length_ang": 3.276, "bond_order": 0, "charge": 0.8}, {"atoms": "Ge2–O1", "group": "O", "length_ang": 1.753, "bond_order": 0.97, "charge": -1.0, "hydrogen_bonds_accepted": 2}, {"atoms": "Ge2–Ge3", "group": "GeH₃", "length_ang": 2.454, "bond_order": 0.91, "charge": 0.22}, {"atoms": "Ge2–Ge4", "group": "GeH₃", "length_ang": 2.454, "bond_order": 0.91, "charge": 0.21}, {"atoms": "Ge2–O6", "group": "O(Ge)", "length_ang": 1.864, "bond_order": 0.63, "charge": -0.9, "hydrogen_bonds_accepted": 2}], "imaginary_modes_counted_as_real_per_cm": ["9i"]}], "barrier": {"at_25_C_kJ_per_mol": {"ωB97M-V": 93.6, "PBE0-D3(BJ)": 82.2, "r²SCAN-D4": 49.2, "LC-ωPBE-D3(BJ)": 121.4, "ωB97M-V in C-PCM": 78.9}, "range_over_the_methods_kJ_per_mol": 72.2, "that_range_as_percent_of_ωB97M-V's_barrier": 77, "by_ωB97M-V_it_runs": "from the separate reactants to saddle 1", "its_parts_by_ωB97M-V_kJ_per_mol": {"energy_in_a_vacuum": -67.5, "the_continuum": 90.9, "zero_point_energy": 8.1, "thermal_enthalpy": -2.8, "minus_T_times_entropy": 64.9}, "the_same_rise_by_the_structures'_B3LYP-D4_kJ_per_mol": 84.7}, "rates": [{"celsius": 25, "barrier_by_ωB97M-V_kJ_per_mol": 93.6, "log10_of_the_rate_per_second_with_1_mol_per_L_of_etchant": {"ωB97M-V": -3.6, "PBE0-D3(BJ)": -1.6, "r²SCAN-D4": 4.2, "LC-ωPBE-D3(BJ)": -8.5, "ωB97M-V in C-PCM": -1.0}, "log10_of_the_dilute_rate_constant_from_the_separate_reactants_by_ωB97M-V_L_per_mol_s": -3.6}, {"celsius": 80, "barrier_by_ωB97M-V_kJ_per_mol": 105.0, "log10_of_the_rate_per_second_with_1_mol_per_L_of_etchant": {"ωB97M-V": -2.7, "PBE0-D3(BJ)": -1.0, "r²SCAN-D4": 3.9, "LC-ωPBE-D3(BJ)": -6.8, "ωB97M-V in C-PCM": -0.5}}], "another_path": {"mechanism": "oxidation in several steps", "points": ["the reactants' complex", {"point": "held point 1", "what": "No lower saddle was found for this part, in which Ge2–O6 forms. In its place this is the structure relaxed with Ge2–O6 held apart, from which DFT falls to the bonded side when it's let go.", "force_left_on_that_bond_eV_per_ang": 0.07, "free_energy_at_25_C_kJ_per_mol": {"ωB97M-V": 34.0, "PBE0-D3(BJ)": 37.3, "r²SCAN-D4": 36.7, "LC-ωPBE-D3(BJ)": 35.3, "ωB97M-V in C-PCM": 48.6}, "energy_without_thermal_terms_by_ωB97M-V_kJ_per_mol": -28.9, "centre": "Ge2", "centre's_charge": 0.43, "centre's_neighbours": [{"atoms": "Ge2–Ge5", "group": "GeH₃, which leaves", "length_ang": 2.446, "bond_order": 0.96, "charge": 0.27}, {"atoms": "Ge2–O1", "group": "OH", "length_ang": 1.871, "bond_order": 0.69, "charge": -0.85, "hydrogen_bonds_accepted": 1, "angle_from_the_leaving_atom": 105}, {"atoms": "Ge2–Ge3", "group": "GeH₃", "length_ang": 2.448, "bond_order": 0.95, "charge": 0.26, "angle_from_the_leaving_atom": 113}, {"atoms": "Ge2–Ge4", "group": "GeH₃", "length_ang": 2.441, "bond_order": 0.97, "charge": 0.28, "angle_from_the_leaving_atom": 116}, {"atoms": "Ge2–O6", "group": "O(O)", "length_ang": 3.458, "bond_order": 0, "charge": -0.6, "hydrogen_bonds_accepted": 2, "angle_from_the_leaving_atom": 79}], "other_imaginary_modes_counted_as_real_per_cm": ["23i"]}, {"point": "intermediate 1", "what": "an adduct", "molecules": "Ge₄H₁₁O₃⁻ + 3 H₂O", "free_energy_at_25_C_kJ_per_mol": {"ωB97M-V": 26.6, "PBE0-D3(BJ)": 34.0, "r²SCAN-D4": 26.7, "LC-ωPBE-D3(BJ)": 33.6, "ωB97M-V in C-PCM": 23.5}, "energy_without_thermal_terms_by_ωB97M-V_kJ_per_mol": -43.1, "centre": "Ge2", "centre's_charge": 0.46, "centre's_neighbours": [{"atoms": "Ge2–Ge5", "group": "GeH₃, which leaves", "length_ang": 2.441, "bond_order": 0.96, "charge": 0.27}, {"atoms": "Ge2–O1", "group": "OH", "length_ang": 1.998, "bond_order": 0.49, "charge": -0.9, "hydrogen_bonds_accepted": 1, "angle_from_the_leaving_atom": 91}, {"atoms": "Ge2–Ge3", "group": "GeH₃", "length_ang": 2.445, "bond_order": 0.95, "charge": 0.25, "angle_from_the_leaving_atom": 119}, {"atoms": "Ge2–Ge4", "group": "GeH₃", "length_ang": 2.445, "bond_order": 0.94, "charge": 0.25, "angle_from_the_leaving_atom": 121}, {"atoms": "Ge2–O6", "group": "O(O)", "length_ang": 2.224, "bond_order": 0.3, "charge": -0.51, "hydrogen_bonds_accepted": 2, "angle_from_the_leaving_atom": 88}]}, {"point": "saddle 2", "what": "Between the two ends of its descents, Ge5–O6 forms, Ge2–Ge5 breaks, O6–O7 breaks and H11 moves from O1 to O7.", "unstable_mode_per_cm": "495i", "that_mode_mostly_changes": ["O6–O7", "Ge5–O6"], "free_energy_at_25_C_kJ_per_mol": {"ωB97M-V": 96.2, "PBE0-D3(BJ)": 83.8, "r²SCAN-D4": 48.5, "LC-ωPBE-D3(BJ)": 124.7, "ωB97M-V in C-PCM": 85.3}, "energy_without_thermal_terms_by_ωB97M-V_kJ_per_mol": 23.5, "centre": "Ge2", "centre's_charge": 0.65, "centre's_neighbours": [{"atoms": "Ge2–Ge5", "group": "GeH₃(O), which leaves", "length_ang": 2.647, "bond_order": 0.61, "charge": 0.15}, {"atoms": "Ge2–O1", "group": "OH", "length_ang": 1.946, "bond_order": 0.53, "charge": -0.86, "hydrogen_bonds_accepted": 2, "angle_from_the_leaving_atom": 150}, {"atoms": "Ge2–Ge3", "group": "GeH₃", "length_ang": 2.45, "bond_order": 0.93, "charge": 0.25, "angle_from_the_leaving_atom": 98}, {"atoms": "Ge2–Ge4", "group": "GeH₃", "length_ang": 2.462, "bond_order": 0.91, "charge": 0.22, "angle_from_the_leaving_atom": 96}, {"atoms": "Ge2–O6", "group": "O(Ge)(O)", "length_ang": 1.899, "bond_order": 0.59, "charge": -0.53, "hydrogen_bonds_accepted": 1, "angle_from_the_leaving_atom": 65}], "other_changing_bonds": [{"atoms": "Ge5–O6", "length_ang": 2.514, "bond_order": 0.21}, {"atoms": "O6–O7", "length_ang": 1.68, "bond_order": 0.76}]}, "the products' complex"], "barrier_at_25_C_kJ_per_mol": {"ωB97M-V": 96.2, "PBE0-D3(BJ)": 83.8, "r²SCAN-D4": 48.5, "LC-ωPBE-D3(BJ)": 124.7, "ωB97M-V in C-PCM": 85.3}}, "net_reaction": {"about": "That bond's reaction with the neutral reagent, between separate molecules in the continuum with no explicit water, each at 1 mol/L but for water, which is pure. The path's own products may differ from these, as by taking up water. Against eight measured equilibria, ωB97M-V's net reactions are 28 kJ/mol (109%) too favourable for the four in which HF replaces a borate's OH, and 6 (47%) off on average for the rest.", "smiles": "OO + [OH][Ge]([GeH3])([GeH3])[GeH3] >> O + [OH][Ge]([GeH3])([GeH3])[O][GeH3]", "free_energy_at_25_C_kJ_per_mol": {"ωB97M-V": -363.9, "PBE0-D3(BJ)": -346.2, "r²SCAN-D4": -357.1, "LC-ωPBE-D3(BJ)": -361.5, "CCSD(T)": -368.8, "ωB97M-V in C-PCM": -358.4}, "energy_without_thermal_terms_by_ωB97M-V_kJ_per_mol": -378.0}, "other_saddles_or_held_points": {"about": "These are the structures' own B3LYP-D4 energies, with no thermal terms, above the reactants' complex. None is on the paths above.", "list": [{"between": ["the reactants' complex", "an adduct"], "is_a_saddle": true, "energy_kJ_per_mol": 43.7, "changing_bonds_ang": ["Ge–O 2.69", "O–H 1.22", "O–H 1.20"]}]}, "starts_in_the_search": 8042, "series": ["Ge–GeH₃, with OH or GeH₃ on the centre, in which what changes is the number of GeH₃ groups on the centre", "Ge(OH)–GeH₃, with SiH₃ or GeH₃ on the centre, in which what changes is the number of GeH₃ groups on the centre", "M(OH) with three M′H₃ groups, one of which leaves, in which what changes is the elements M and M′", "Ge(GeH₃)₂(OH)–GeH₃ with each etchant"], "structures_ang": {"the separate cluster": ["O 1.808 0.984 -0.810", "Ge 0.306 0.133 -0.140", "Ge 0.783 -2.222 -0.567", "Ge 0.159 0.662 2.246", "Ge -1.631 0.958 -1.389", "H 1.740 1.945 -0.694", "H 2.061 -2.662 0.175", "H -0.398 -3.080 -0.070", "H 0.976 -2.472 -2.077", "H 1.419 0.174 2.992", "H 0.029 2.186 2.452", "H -1.077 -0.023 2.864", "H -1.779 2.484 -1.209", "H -2.918 0.277 -0.878", "H -1.479 0.656 -2.895"], "the reactants' complex": ["O 0.328 1.023 0.354", "Ge 0.568 -0.752 0.287", "Ge 2.943 -1.186 -0.147", "Ge -0.770 -1.706 -1.534", "Ge -0.060 -1.735 2.442", "O -2.767 0.817 1.034", "O -1.800 1.791 1.496", "O 2.422 2.289 1.320", "O -0.336 2.043 -1.924", "O -2.968 1.517 -1.585", "H -0.915 1.458 1.059", "H 3.239 -2.701 -0.231", "H 3.394 -0.547 -1.481", "H 3.836 -0.597 0.970", "H -0.424 -1.044 -2.888", "H -0.491 -3.220 -1.673", "H -2.287 -1.530 -1.304", "H 0.665 -1.012 3.601", "H 0.337 -3.228 2.502", "H -1.578 -1.643 2.710", "H -2.901 1.074 0.081", "H 3.096 1.603 1.440", "H 1.622 1.792 0.955", "H 0.029 1.468 -2.613", "H -0.024 1.629 -1.042", "H -2.010 1.710 -1.778", "H -3.149 0.686 -2.051"], "saddle 1": ["O -1.077 0.816 0.947", "Ge 0.450 0.237 -0.081", "Ge -0.674 0.555 -2.251", "Ge 2.081 1.964 0.519", "Ge 2.096 -1.660 -0.900", "O 0.562 -1.297 1.068", "O -0.282 -1.271 2.500", "O -1.466 3.474 1.083", "O -1.373 -3.005 0.070", "O -3.164 -0.799 0.077", "H -1.002 0.339 1.800", "H 0.356 1.025 -3.305", "H -1.284 -0.768 -2.763", "H -1.803 1.609 -2.184", "H 1.536 3.391 0.282", "H 3.381 1.814 -0.303", "H 2.449 1.841 2.015", "H 3.342 -1.975 -0.029", "H 1.495 -3.030 -1.316", "H 2.675 -1.062 -2.224", "H 0.465 -1.072 3.089", "H -1.313 2.492 1.047", "H -0.598 3.855 0.884", "H -1.096 -3.255 -0.824", "H -0.628 -2.451 0.411", "H -2.638 -1.626 0.018", "H -2.492 -0.139 0.370"], "the products' complex": ["O -1.185 0.978 0.860", "Ge -0.053 0.784 -0.464", "Ge 1.782 2.408 -0.332", "Ge -1.214 0.594 -2.617", "Ge 1.993 -1.648 -1.255", "O 0.741 -0.879 -0.183", "O -0.138 1.167 3.217", "O -3.218 -0.615 0.774", "O -1.355 -2.659 0.323", "O 1.546 -0.945 2.484", "H -0.576 1.108 2.295", "H 2.577 2.483 -1.653", "H 1.225 3.817 -0.032", "H 2.760 2.022 0.799", "H -0.217 0.350 -3.771", "H -1.995 1.889 -2.927", "H -2.216 -0.580 -2.590", "H 2.642 -2.732 -0.382", "H 1.267 -2.243 -2.473", "H 2.995 -0.558 -1.674", "H -0.828 0.903 3.843", "H -2.437 0.045 0.789", "H -3.708 -0.407 -0.035", "H -0.580 -2.077 0.150", "H -2.085 -2.017 0.474", "H 1.288 -0.968 1.535", "H 0.988 -0.220 2.848"], "held point 1": ["O 2.844 -0.427 -0.460", "Ge 1.005 -0.391 -0.118", "Ge 0.773 0.726 2.048", "Ge 0.228 0.908 -2.034", "Ge 0.316 -2.738 -0.057", "O -2.412 -0.052 0.288", "O -2.833 -0.861 1.434", "O -2.578 2.417 1.082", "O 3.647 2.202 -0.320", "O -2.831 -1.459 -1.855", "H 3.307 -0.978 0.191", "H 0.500 2.236 1.881", "H 2.089 0.560 2.840", "H -0.372 0.107 2.873", "H 1.274 2.000 -2.348", "H 0.077 0.006 -3.276", "H -1.120 1.588 -1.741", "H -0.819 -2.960 0.961", "H 1.527 -3.599 0.361", "H -0.164 -3.214 -1.445", "H -1.987 -1.182 1.790", "H -1.690 2.658 1.381", "H -2.495 1.450 0.779", "H 2.966 2.632 -0.859", "H 3.410 1.244 -0.364", "H -2.649 -0.927 -1.007", "H -2.012 -1.946 -2.025"], "intermediate 1": ["O 1.874 -0.971 1.407", "Ge 0.403 -0.110 0.366", "Ge 1.193 -0.968 -1.783", "Ge 1.046 2.141 1.069", "Ge -1.288 -1.378 1.587", "O -1.243 0.951 -0.689", "O -2.214 0.029 -1.257", "O -2.716 2.362 1.034", "O 1.721 -3.625 1.132", "O -0.298 2.365 -2.753", "H -1.786 -0.258 -2.083", "H 1.399 -2.500 -1.729", "H 0.233 -0.672 -2.960", "H 2.562 -0.338 -2.132", "H 0.705 2.346 2.563", "H 0.385 3.285 0.274", "H 2.579 2.291 0.927", "H -0.725 -1.833 2.953", "H -2.559 -0.546 1.858", "H -1.718 -2.652 0.825", "H 2.736 -0.652 1.098", "H -2.900 1.740 1.754", "H -2.162 1.833 0.393", "H 1.799 -2.633 1.232", "H 1.497 -3.748 0.198", "H -0.647 1.846 -1.974", "H 0.125 1.696 -3.311"], "saddle 2": ["O -0.129 -1.087 1.553", "Ge 0.596 0.159 0.246", "Ge 2.875 -0.719 0.052", "Ge 0.300 2.193 1.600", "Ge 0.458 1.372 -2.103", "O -0.685 -0.554 -0.961", "O -1.491 -1.963 -0.531", "O -2.997 0.838 -0.370", "O 0.402 -3.475 -1.785", "O -2.572 -0.025 2.311", "H 0.519 -1.291 2.243", "H 3.857 0.408 -0.333", "H 2.943 -1.800 -1.050", "H 3.356 -1.356 1.375", "H 1.420 3.206 1.268", "H 0.350 1.905 3.118", "H -1.049 2.876 1.285", "H -0.865 2.081 -2.499", "H 0.905 0.551 -3.343", "H 1.507 2.525 -1.980", "H -1.153 -1.974 0.394", "H -2.175 0.371 -0.660", "H -2.778 1.778 -0.446", "H -0.303 -2.943 -1.332", "H 1.215 -2.972 -1.627", "H -2.816 0.328 1.428", "H -1.688 -0.431 2.147"]}, "run_times": ["search by a learned potential (OrbMol-v2) plus a model of solvation (27 atoms): 1,094 s on 32 vCPUs (AMD EPYC).", "convergence of saddles, with the descents to their ends, by B3LYP-D4 in C-PCM water, in PySCF, 6 runs (27 atoms): 100 to 1,460 s each on 16 vCPUs (AMD EPYC, Intel Xeon).", "relaxation of the lowest candidates by B3LYP-D4 in C-PCM water, in PySCF, 3 runs (27 atoms): 618 to 825 s each on 16 vCPUs (AMD EPYC, Intel Xeon).", "vibrations by B3LYP-D4 in C-PCM water, in PySCF, 6 runs (27 atoms): 714 to 986 s each on 32 vCPUs (AMD EPYC, Intel Xeon).", "search by a learned potential (OrbMol-v2) plus a model of solvation, 3 runs (12 to 16 atoms): 31 to 329 s each on 16 vCPUs (AMD EPYC, Intel Xeon).", "relaxation of the lowest candidates by B3LYP-D4 in C-PCM water, in PySCF, 2 runs (15 to 16 atoms): 80 to 295 s each on 8 vCPUs (AMD EPYC).", "vibrations by B3LYP-D4 in C-PCM water, in PySCF, 2 runs (15 to 16 atoms): 257 to 342 s each on 16 vCPUs (AMD EPYC).", "relaxation of the lowest candidates by B3LYP-D4 in C-PCM water, in PySCF, 3 runs (3 to 12 atoms): 17 to 139 s each on 4 vCPUs (AMD EPYC).", "vibrations by B3LYP-D4 in C-PCM water, in PySCF, 3 runs (3 to 12 atoms): 7 to 170 s each on 4 vCPUs (AMD EPYC).", "search by a learned potential (OrbMol-v2) plus a model of solvation, 2 runs (3 to 4 atoms): 10 to 60 s each on 4 vCPUs (AMD EPYC).", "def2-TZVPD single points in PySCF, in four functionals in SMD water, and in ωB97M-V also in C-PCM and a vacuum, 6 runs (27 atoms): 589 to 801 s each on 8 vCPUs (AMD EPYC, Intel Xeon).", "def2-TZVPD single points in PySCF, in four functionals in SMD water, and in ωB97M-V also in C-PCM and a vacuum, 5 runs (3 to 16 atoms): 18 to 403 s each on 4 vCPUs (AMD EPYC, Intel Xeon)."]}